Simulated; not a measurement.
{"material": "amorphous Ta₈₉Y₁₁ oxide", "nominal_atomic_percent": {"O": 70.5, "Ta": 26.25, "Y": 3.24}, "how_its_cells_were_made": "The learned potential PET-MAD-S 1.6 cooled 6 melts of about 102 atoms (starting temperature 4100 to 4500 K) at 91 to 99 K/ps, with its pressure corrected to DFT's, to 45% of their starting temperature, and then to 300 K in a few ps. VASP, in r²SCAN+rVV10 without spin, then relaxed each glass's atoms and volume at 0 K. Springs kept the hot anions from pairing. So fast a quench leaves more disorder than a real glass has, and the composition may really crystallise or unmix.", "cell": "Number 6 of 6. One cell's values scatter about the glass's.", "atoms_in_the_cell": {"O": 71, "Ta": 26, "Y": 4}, "structure": {"method": "A learned potential's quench, last relaxed in r²SCAN+rVV10 by our DFT code.", "cubic_cell_side_angstrom": 11.132, "positions_angstrom": {"O": [[5.9, 3.02, 6.38], [6.21, 7.67, 7.81], [1.55, 6.86, 11.04], [4.56, 9.3, 5.53], [2.32, 5.43, 4.38], [0.83, 7.07, 2.56], [2.6, 8.85, 3.15], [1.27, 10.54, 8.91], [9.29, 6.23, 8.69], [6.72, 7.95, 5.43], [8.16, 3.93, 7.99], [0.92, 7.72, 6.41], [8.41, 7.12, 3.41], [6.97, 1.66, 2.76], [1.29, 3.17, 10.42], [9.06, 2.69, 10.48], [10.15, 5.23, 3.16], [10.03, 10.71, 10.21], [7.78, 1.42, 6.13], [7.43, 5.31, 10.48], [3.6, 2.45, 4.94], [8.61, 0.41, 1.03], [7.44, 9.13, 0.26], [3.63, 5.92, 9.44], [1.42, 0.8, 0.18], [10.28, 5.17, 10.85], [8.52, 10.11, 5.5], [10.84, 8.74, 4.31], [3.61, 9.36, 0.5], [8.45, 3.72, 1.94], [9.21, 7.74, 6.13], [1.72, 4.4, 1.68], [5.34, 7.91, 10.65], [9.49, 1.23, 3.83], [5.87, 0.63, 4.82], [8.42, 8.89, 8.54], [0.65, 5.78, 8.61], [4.65, 4.5, 3.55], [6.12, 1.47, 8.7], [6.48, 10.42, 7.17], [6.68, 5.71, 2.13], [3.83, 6.27, 1.24], [0.96, 1.54, 5.49], [6.37, 2.58, 0.15], [0.08, 8.16, 8.65], [0.71, 10.92, 3.23], [4.43, 7.17, 4.28], [10.86, 5.25, 6.17], [5.78, 0.03, 11.1], [0.53, 3.49, 4.13], [7.72, 10.03, 3.23], [11.05, 2.24, 1.64], [2.22, 3.98, 6.57], [3.39, 11.07, 4.12], [9.62, 2.99, 5.84], [3.83, 2.21, 0.85], [4.66, 5.55, 6.3], [2.66, 8.61, 9.5], [9.86, 9.23, 2.18], [3.37, 7.93, 7.24], [1.92, 10.24, 6.4], [9.66, 7.9, 10.89], [2.18, 1.88, 2.8], [0.27, 2.77, 7.97], [4.03, 3.08, 9.33], [3.95, 0.85, 7.0], [0.91, 9.44, 0.76], [7.68, 4.6, 4.78], [3.59, 0.36, 9.93], [5.46, 8.19, 2.36], [5.08, 10.57, 2.42]], "Ta": [[0.27, 3.37, 6.18], [7.92, 2.14, 1.03], [4.99, 6.22, 2.67], [11.07, 6.77, 10.16], [1.75, 8.87, 7.71], [4.32, 9.24, 3.69], [0.75, 9.08, 2.63], [9.01, 8.75, 4.09], [0.92, 5.29, 3.08], [9.26, 9.75, 0.4], [2.66, 0.67, 5.64], [8.84, 4.52, 9.75], [8.3, 5.21, 3.13], [7.71, 0.51, 4.2], [7.63, 8.94, 6.9], [3.5, 7.22, 10.65], [10.58, 6.82, 7.16], [4.98, 7.5, 6.3], [7.78, 3.37, 6.28], [0.2, 1.63, 3.36], [5.54, 9.56, 0.77], [5.84, 1.05, 6.89], [2.21, 10.34, 10.56], [3.63, 4.36, 5.25], [1.93, 2.55, 0.99], [4.91, 1.74, 10.19]], "Y": [[4.56, 1.59, 3.04], [11.0, 1.49, 9.79], [7.41, 7.47, 9.8], [2.27, 4.25, 8.8]]}}, "density": {"method": "The volume that VASP's r²SCAN+rVV10 gave after the learned potential's quench.", "known_error": "It was 4% from the measured density (root mean square) in 45 oxide glasses and dense films.", "g_per_cm3": 7.46}, "thermal_conductivity": {"method": "Calculated by the harmonic theory of Allen and Feldman, in r²SCAN+rVV10 without spin, by our plane-wave PAW DFT code. That relaxed the cell's atoms again at its volume, to 0.003 eV/Å, and found its force constants by perturbation theory, at 500 eV and Γ. They were interpolated to 4×4×4 wavevectors, with the long-ranged forces of the Born charges. A mode's diffusivity sums its couplings to the others by the heat flux, and we gave that sum's delta function a Gaussian's standard deviation of 1.1 meV, which is four spacings of the lower half of the modes. The modes have Bose–Einstein statistics, and the structure is frozen at every temperature. Anharmonicity, the long free paths of sound waves, any electrons' heat and a film's interfaces are left out.", "known_error": "It usually reads low, and it failed its check on films. For about 55 bulk oxide glasses at room temperature, it gave a median 0.8 of the measured value, and 0.65 to 1.1 for eight in ten. About a quarter of those were measured as diffusivities, which we multiplied by our own heat capacities. For 19 oxide and nitride films the median was 0.8 too, but that range was 0.5 to 1.6, and it predicted the changes between one laboratory's films no better than assuming none. In–Zn and In–Ga–Zn oxides read 0.45 to 0.75, and no oxide of Hf or Zr could be checked. Other temperatures are nearly unchecked, and the cold values can be much lower still, as Si₃N₄'s was at 100 K.", "at_300_k_w_per_m_k": 0.695, "along_x_y_and_z_at_300_k_w_per_m_k": [0.687, 0.765, 0.631], "by_temperature_w_per_m_k": {"100 K": 0.368, "150 K": 0.492, "200 K": 0.581, "250 K": 0.646, "300 K": 0.695, "400 K": 0.757, "500 K": 0.794, "600 K": 0.817}}, "dielectric_response": {"method": "Perturbation theory in r²SCAN+rVV10 by our DFT code, on a shifted 2×2×2 mesh, with the ions' part from the harmonic modes at Γ. One soft mode can dominate that part in a cell.", "known_error": "These weren't themselves checked against measurements. In 356 oxide cells both constants were a median 2% above those of a method in VASP, whose static constant erred by about 25% against measured oxides. That one was 1.6 to 1.8 times too high for five of nine films with much La or Zr, and only 0.4 to 0.6 of the four highest measured constants, those of Nb₂O₅, SrTa₂O₆, LaLuO₃ and a bismuth borate.", "electronic_dielectric_constant": 4.3, "static_dielectric_constant": 19.3, "mean_born_charges_e": {"O": -2.49, "Ta": 6.15, "Y": 4.14}}, "run_times": ["r²SCAN+rVV10 relaxation, perturbation theory with a field and Allen–Feldman sums in our DFT code (101 atoms): 655 s on 16 vCPUs (AMD EPYC)."]}